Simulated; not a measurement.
{"formula": "InGaO3", "space_group": "P6_3/mmc", "property": "relaxed structure and ground state", "method": {"name": "PBE0", "program": "dft", "in_general": "The crystal is relaxed with density functional theory in a plane-wave PAW code, using PBE0, a hybrid functional with a quarter of exact exchange, with spin. DFT starts from a learned potential's guess (PET-MAD or PET-OMat) where that lies near the starting structure, and from the starting structure too where the guess goes far. A few collinear magnetic orders are tried wherever a moment survives, and the relaxation keeps the starting symmetry unless such an order lowers it. All this is at 0 K, for perfectly ordered crystals, without zero-point energy, spin–orbit coupling, a Hubbard U or long-range dispersion forces. Here r²SCAN relaxes each crystal first and searches its magnetic orders. PBE0 then relaxes it again on a coarser k-mesh, and its energy is corrected to the usual mesh by the change that r²SCAN shows between the two. In HSE06, where we tested it, that leaves an error of about 2 meV per atom in an insulator, and up to 20 in a metal. Where both functionals give a crystal no moments and a gap of over 0.15 eV, and r²SCAN shows that the coarser mesh displaces its structure, that is corrected in the same way."}, "structure": {"cell": {"a": 3.316, "c": 12.043}, "sites": [["In", "2a", 0, 0, 0], ["Ga", "2c", "1/3", "2/3", 0.25], ["O", "2b", 0, 0, 0.25], ["O", "4f", "1/3", "2/3", 0.0871]], "relaxed_in": "PBE0", "starting_structure": "a measured one from the Crystallography Open Database", "before_relaxation": {"space_group": "P6_3/mmc", "cell": {"a": 3.31, "c": 12.039}, "sites": [["In", "2a", 0, 0, 0], ["Ga", "2c", "1/3", "2/3", 0.25], ["O", "2b", 0, 0, 0.25], ["O", "4f", "1/3", "2/3", 0.0861]]}}, "values": {"volume_Å3_per_atom": 11.47, "density_g_per_cm3": 6.73, "formation_energy_eV_per_atom": -1.815, "band_gap_eV": 4.02, "least_direct_gap_eV": 4.23, "magnetic_order": "none"}, "measured": ["Measured at an unlisted temperature: a = 3.310 Å and c = 12.039 Å (Shannon and Prewitt, Journal of Inorganic and Nuclear Chemistry 30, 1389, 1968; COD 4031807). The relaxed volume is 0.4% larger. In the measured cell, the relaxed fractional coordinates put every atom within 0.02 Å of its measured place."], "notes_on_the_results": {"notes": ["Relaxed InGaO₃: space group P6_3/mmc, 10 atoms in the primitive cell, 11.47 Å³ per atom, 6.73 g/cm³", "Neighbours: In has 6 O at 2.18 Å [InO₆ octahedron, angles 81 to 99°]. Ga has 5 O (3 at 1.91 and 2 at 1.96 Å) [GaO₅ trigonal bipyramid]. O1 has 3 Ga at 1.91 Å. O2 has 1 Ga at 1.96 Å and 3 In at 2.18 Å. The shortest In–In distance is 3.32 Å, Ga–Ga 3.32 Å and In–Ga 3.57 Å.", "Formation energy: −1.815 eV per atom, from tetragonal In (space group I4/mmm), α-Ga (space group Cmce) and O₂ molecules.", "Magnetism: no moments.", "r²SCAN had relaxed the crystal to 11.50 Å³ per atom.", "Band gap (PBE0): 4.02 eV, indirect, from a point near k = (0.25, 0, 0) to Γ. The least direct gap is 4.23 eV, at Γ. On this structure r²SCAN's gap is 2.25 eV, and its least direct gap is 2.49 eV. Here k is in the reciprocal axes of the conventional cell."]}, "run_times": {"this_calculation": ["r²SCAN single point, 4 runs (10 atoms): from 3 s to 9 s (both of those: 363 k-points) on 4 vCPUs, summing to 25 s.", "r²SCAN relaxation (10 atoms, 98 k-points, 5 steps): 6 s on 4 vCPUs (AMD EPYC 9R45).", "PBE0 relaxation (10 atoms, 72 k-points, 5 steps): 22 s on 16 vCPUs (AMD EPYC).", "r²SCAN single point with band energies, 3 runs (10 atoms, 98 k-points): from 5 s (bands at 11 k-points) to 12 s (bands at 70 k-points) on 4 vCPUs (AMD EPYC), summing to 25 s.", "PBE0 single point with band energies (10 atoms, 98 k-points, bands at 2 k-points): 8 s on 16 vCPUs (AMD EPYC).", "Together these used 12 vCPU-minutes."]}}